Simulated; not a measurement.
{"formula": "Ca4PtGa", "space_group": "C2/c", "property": "relaxed structure and formation energy", "method": {"name": "r²SCAN", "program": "our DFT code", "known_error": "On alloys and other crystals with few anions or none in our tests, it missed measured formation enthalpies by 0.05 eV per atom and volumes by 1.5% on average. Its competing phases and elements may have used any of our builds. Put on one zero, their energies agreed within 0.13 meV per atom in nine of ten, but about one magnetic run in fifty ended in another state."}, "notes": ["A learned potential took the relaxation's first steps, and DFT finished it. No distortion of lower symmetry was looked for, except any that an order of spins or orbitals brings, so the crystal may be unstable against one.", "The values with spin–orbit coupling rest on a further run, with no atom moved and the spins started along c. All the others leave it out. In our tests on six compounds, our DFT code and VASP differed by 0.01 eV per atom on average in the coupling's effect on the formation energy.", "The hull is built from a list of measured and predicted phases of these elements, in the same method. Most of those were relaxed by a learned potential and then loosely by DFT, which in a few left the potential's cell as it was.", "In our tests the cohesive energies of 22 transition metals missed by 0.4 eV per atom on average, and a compound carries its elements' errors in proportion.", "The states at the Fermi level are averaged over about 0.1 eV.", "A label such as Ca1 counts that element's sites, in the structure's order.", "The formation energy is relative to fcc Ca, fcc Pt and α-Ga.", "Our list of phases has no other structure of this formula, so none was compared."], "caution": "Some of these results are doubtful; see the notes after them.", "values": {"formation_energy_eV_per_atom": -0.562, "energy_above_hull_meV_per_atom": 62, "cohesive_energy_eV_per_atom": 3.37, "band_gap_eV": 0.0, "states_at_fermi_level_per_eV_per_atom": 0.62, "unenhanced_sommerfeld_coefficient_mJ_per_K2_per_mol_of_atoms": 1.46, "density_g_per_cm3": 3.97, "volume_Å3_per_atom": 29.67, "magnetic_order": "ferromagnetic", "kind_of_order_is_decided_in_this_method": false, "net_moment_μB_per_formula_unit": 0.26, "formation_energy_with_spin_orbit_eV_per_atom": -0.544, "band_gap_with_spin_orbit_eV": 0.0, "states_at_fermi_level_with_spin_orbit_per_eV_per_atom": 0.64, "dimensions_of_bonding": 3, "is_polar": false, "nearest_neighbours_Å": {"Ca–Pt": 2.95, "Ca–Ga": 3.13}, "neighbours": {"Ca1": "2 Pt at 3.02 and 3.10 Å, 2 Ga at 3.14 and 3.19 Å and 8 Ca at 3.49 to 3.94 Å", "Ca2": "2 Pt at 2.95 and 2.98 Å, 2 Ga at 3.13 and 3.24 Å and 9 Ca at 3.49 to 3.99 Å", "Pt": "8 Ca at 2.95 to 3.10 Å and 2 Pt at 3.29 Å", "Ga": "8 Ca at 3.13 to 3.24 Å"}, "lowest_mixture_of_other_formulas": [{"formula": "Ca7Pt3", "space_group": "Pnma", "share_of_atoms": 0.556, "formation_energy_eV_per_atom": -0.769, "structure_is_by_analogy": true}, {"formula": "Ca8Ga7", "space_group": "P2_13", "share_of_atoms": 0.224, "formation_energy_eV_per_atom": -0.519, "structure_is_by_analogy": true}, {"formula": "Ca28Ga11", "space_group": "Imm2", "share_of_atoms": 0.221, "formation_energy_eV_per_atom": -0.362, "structure_is_from": "the Materials Project"}], "energy_above_that_mixture_meV_per_atom": 62}, "structure": {"cell": {"a": 9.321, "b": 13.679, "c": 6.57, "beta": 121.78}, "sites": [["Ca", "8f", 0.1212, 0.1748, 0.0847], ["Ca", "8f", 0.2057, 0.4405, 0.2778], ["Pt", "4e", 0, 0.0056, 0.25], ["Ga", "4e", 0, 0.6364, 0.25]], "relaxed_in": "r²SCAN", "before_relaxation": {"source": "a calculated one from the Alexandria database", "space_group": "C2/c", "cell": {"a": 9.354, "b": 13.68, "c": 6.615, "beta": 121.46}, "sites": [["Ca", "8f", 0.1201, 0.1742, 0.0829], ["Ca", "8f", 0.2064, 0.4394, 0.2804], ["Pt", "4e", 0, 0.0059, 0.25], ["Ga", "4e", 0, 0.6356, 0.25]]}}, "notes_on_the_results": {"notes": ["The magnetic order is undecided, since no order with opposed spins was tried. DFT often gives a metal weak moments that the real one lacks, so this one's may not be real."]}, "run_times": {"relaxation_and_ground_state": ["The learned potential PET-MAD, first guess at the structure, which DFT may not use (12 atoms): 13 s on 4 vCPUs (Intel Xeon).", "Our DFT code, r²SCAN single point, 2 runs (12 atoms): 21 s (36 k-points, spin-polarised) and 21 s (90 k-points, light settings) on 4 vCPUs.", "Our DFT code, r²SCAN single point, 3 runs (12 atoms, spin-polarised): from 12 s (90 k-points, light settings) to 52 s (288 k-points) on 16 vCPUs (AMD EPYC), summing to 89 s.", "Our DFT code, r²SCAN relaxation, 2 runs (12 atoms, spin-polarised): 53 s (288 k-points, 4 steps) and 2.6 min (120 k-points, 10 steps) on 16 vCPUs (AMD EPYC).", "Our DFT code, r²SCAN single point with band energies (12 atoms, 288 k-points, bands at 186 k-points, spin-polarised): 70 s on 16 vCPUs (AMD EPYC).", "Our DFT code, r²SCAN single point with density of states (12 atoms, 60 k-points, 480-point k-mesh for the density of states, spin-polarised): 59 s on 16 vCPUs (AMD EPYC).", "Our DFT code, r²SCAN+SOC single point with density of states (12 atoms, 60 k-points, 480-point k-mesh for the density of states): 97 s on 16 vCPUs (AMD EPYC).", "Together these used 2.4 vCPU-hours."]}}